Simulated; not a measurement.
{"formula": "MgCdO2", "space_group": "Cm", "property": "point defect", "of": {"defect": "Al on Mg's site", "site": ["Mg", "2a", 0.2581, 0, 0.7583]}, "method": {"name": "HSE06 supercell at one k-point, with the atoms held where r²SCAN left them after a search in PBEsol, and corrected for its size", "program": "VASP 6.6.1, with our DFT code for the band gap and the permittivities, and pydefect 0.10.1 for the correction"}, "notes": ["Charges from +1 to −1 were calculated, in a supercell of 72 atoms whose images lie 10.1 Å apart. There, at one mean-value k-point, away from Γ, VASP relaxed eleven defect structures with PBEsol, and then, with r²SCAN, the best at each charge that the defect held. A relaxation stops, often at its first step in the second functional, once it is predicted to gain under 4 meV more in the first or 8 meV in the second, and that gain is counted. One that runs out of steps may have up to 50 meV left. The size correction (after Kumagai and Oba) uses a static permittivity of 7.3 to 8.1 by axis. Of two sites it is on the one that is lowest at a charge of +1, by 0.01 eV in PBEsol. Its other charges were started only there, and on another site its levels may differ.", "Only the nearest neighbours are listed, so longer bonds may be left out.", "The remaining notes are on the crystal's structure and ground state.", "The gap of an oxide of Zn, Cd, In or tetravalent Sn in r²SCAN is often half the real one."], "caution": "Some of these results are doubtful; see the notes after them.", "structure": {"cell": {"a": 11.229, "b": 3.363, "c": 5.952, "beta": 99.67}, "sites": [["Mg", "2a", 0, 0, 0], ["Mg", "2a", 0.2581, 0, 0.7583], ["Cd", "2a", 0.5074, 0, 0.5137], ["Cd", "2a", 0.7488, 0, 0.2342], ["O", "2a", 0.0811, 0, 0.7308], ["O", "2a", 0.3088, 0, 0.4593], ["O", "2a", 0.549, 0, 0.1668], ["O", "2a", 0.8222, 0, 0.9148]], "relaxed_in": "r²SCAN", "starting_structure": "a calculated one from the Alexandria database"}, "values": {"host_band_gap_eV": 2.42, "stable_charges": [1, 0], "transition_levels": [{"charges": "+1/0", "above_valence_band_eV": 2.36, "below_conduction_band_eV": 0.06, "kind": "shallow donor"}]}, "ground_state": {"method": "r²SCAN", "program": "our DFT code", "energy_above_hull_meV_per_atom": 121, "magnetic_order": "none"}, "notes_on_the_results": {"notes": ["VASP then ran HSE06 on two of the defect's structures and on the perfect cell, with the atoms held. Those are the states that were stable in r²SCAN or might become so, and the hybrid hasn't tested any other charge. The valence-band top is the perfect cell's highest level, moved by r²SCAN's step from its k-point to the true top, and the gap of 2.4 eV is HSE06's by our DFT code.", "As the Fermi level rises through the gap, the defect's charge goes from +1 to 0. (+1/0) is shallow: no deeper state of its electron was found, and a hydrogen-like model with a calculated band mass of 0.27 free-electron masses binds it by roughly 0.062 eV. No negative state was found to be stable in the gap.", "Counting from the valence-band top, the study from r²SCAN's energies, in the same gap, has (+1/0) shallow, about 0.062 eV from the conduction-band bottom by a hydrogen-like model.", "At a charge of +1, it has 4 O at 1.78 to 1.81 Å, where Mg had 4 O at 1.96 to 2.00 Å.", "In HSE06 some of the charge is in a band at a charge of 0, so that state is left out.", "At a charge of −1 the extra electrons spread widely from each of the search's usual starting structures that settled in PBEsol, whose conduction band lies too low. So four distorted starting structures were relaxed again at a k-point where that band lies 0.63 eV higher. None gave a settled structure with those electrons localised in the gap. A DX centre isn't ruled out.", "These further numbers aren't settled. A state at a charge of 0 isn't counted, since some of the charge is in a band. If it is counted, then by HSE06's own states, at +1 and 0, (+1/0) lies 0.57 eV inside the conduction band. The energy of so spread an electron depends on the cell. At its one k-point, the perfect crystal's lowest empty level lies 0.98 eV above the conduction-band bottom, and the electron gains up to 0.13 eV by exchange with itself.", "A shallow level's depth isn't the hybrid's own, since the model takes its mass and permittivity from the study in r²SCAN. HSE06 often makes so wide a gap too narrow, by a few tenths of an eV or, in the widest, by over 2 eV, so levels may lie further from one edge or both than is given, and one just inside the true gap may be missed.", "The remaining notes are on the crystal's structure and ground state.", "Another structure of this formula, one from OQMD in space group R-3m, lies 62 meV per atom below the crystal."], "on_the_method": {"known_error": "Twenty donors' levels were 0.13 eV from measured ones on average, but the eight deeper than 0.1 eV were 0.3 off and the worst 1.2."}}, "run_times": {"this_property": ["Our DFT code, r²SCAN single point (8 atoms, 80 k-points): 5 s on 4 vCPUs (AMD EPYC).", "Our DFT code, HSE06 single point (8 atoms, 128 k-points): 41 s on 16 vCPUs (AMD EPYC).", "Our DFT code, r²SCAN single point with band energies (8 atoms, 225 k-points, bands at 4 k-points): 7 s on 4 vCPUs (AMD EPYC).", "Our DFT code, r²SCAN DFPT Γ-point phonons, permittivity and Born charges with their ground state (8 atoms, 216 k-points, further k-points of its own for the field's response): 83 s on 16 vCPUs (AMD EPYC).", "pydefect, finite-size charge corrections, 11 runs: 2 to 3 s each on 4 vCPUs (AMD EPYC), summing to 24 s.", "Its runs, timed or not, include those on the perfect crystal, and the semilocal search for the defect's structures."]}}